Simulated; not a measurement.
{"title": "Dissociative adsorption, on bare anatase TiO₂(101): MoO₂Cl₂ dissociates at its bond to Cl", "sort": "dissociative adsorption", "process": "Steps of this sort occur in chemical vapour and atomic layer deposition. These molecules and this surface are one of many combinations that were calculated for comparison, and need not be a working process.", "equation": "MoO₂Cl₂ → MoO₂Cl* + Cl*", "notation": "A star marks what is bound to the surface.", "surface": "bare anatase TiO₂(101)", "molecules": ["MoO₂Cl₂, dichlorodioxomolybdenum"], "series": [{"series": "on several surfaces: MoO₂Cl₂ dissociates at its bond to Cl", "what_changes": "the surface", "here": "bare anatase TiO₂(101)"}, {"series": "on bare anatase TiO₂(101): MoO₂Cl₂ loses one Cl after another, the first as it arrives from the gas", "what_changes": "the number of ligands already lost", "here": 0}], "method": {"slab": "The slab was cut from the bulk crystal, with 4 corrugated layers, of which the lowest is held. Its back is bare and relaxed. The cell has r²SCAN+rVV10's own lattice constants. For this record DFT relaxed all but the 36 held atoms of the slab's 144 (Ti₄₈O₉₆), in a periodic cell of 11.33 by 10.25 Å at 90° (1.16 nm²) that is 30 Å high.", "dft": "Plane-wave PAW DFT in our DFT code, with a cutoff of 540 eV (around which the plane waves fade out), the Γ point alone, Gaussian smearing of 0.01 eV and a dipole correction. Each gas is one molecule in a box, at the same cutoff. Structures were converged on r²SCAN+rVV10's own forces, to 0.03 eV/Å unless a doubt says otherwise, by our optimiser, in which a learned potential only chooses the next point. Each energy is then a single point with a search for lower electronic states, magnetic ones included. The values in HSE06-D3(BJ), rev-vdW-DF2, RPBE and ωB97M-V are such single points on r²SCAN+rVV10's structures, and not those methods' own minima or saddles. RPBE has no dispersion term, so can put a state that dispersion binds, as it does a large adsorbed molecule, far too high.", "search": "Paths were searched with the potential PET-MAD (PET-MAD-S 1.6, learned from r²SCAN without spin), with D3(BJ) added. From 10 choices of reacting atoms it relaxed 215 poses with the bonds half made, tried to climb from 36 of them to saddles, and drove the bonds from 20 other starts, and found 30 paths, repeats included. The choices were of these sorts: with the molecule's Mo brought to an O atom bonded to two Ti, and its Cl to a Ti atom bonded to five O, across the bond between those; with the molecule's Mo brought to an O atom bonded to two Ti, and its Cl to a Ti atom bonded to five O; with the molecule's Mo brought to an O atom bonded to three Ti, and its Cl to a Ti atom bonded to five O, across the bond between those; with the molecule's Mo brought to an O atom bonded to three Ti, and its Cl to a Ti atom bonded to five O. A second learned potential made 160 further searches for saddles and relaxed 200 poses of the adsorbed gas. The path that is given began as the second potential's proposal. 7 of the lowest paths were then tried in DFT. The record gives one that runs downhill from the gas if there is one, and otherwise the lowest, preferring those without side reactions. Each saddle has a negative curvature in DFT, and was followed down on both sides. A lower path, or another reaction altogether, may exist. Any barrier between the gas and the path's start wasn't searched for in DFT.", "zero_point_terms": "They are harmonic, from the vibrations of 12 atoms at and around the reacting bonds, with all the others held. Each is for r²SCAN+rVV10's own states, and needn't suit a method whose value is between others.", "warnings": "The optimiser's points go through the program's interface for dynamics, which can warn of a trajectory's energy whenever the search jumps to an unrelated structure. A real change of electronic state at a given structure shows against its single point, and is then listed as a doubt."}, "known_errors": ["This sort of step missed our check against measurements. Against 2 measured activation energies of water's and methanol's sticking on Si(001), with zero-point terms added, r²SCAN+rVV10 was off by 0.45 eV on average (123% of their mean size), and too low in each. On the same structures the error was 0.27 eV (74%) in HSE06-D3(BJ), 0.33 eV (92%) in rev-vdW-DF2, 0.15 eV (40%) in RPBE. An apparent activation energy of sticking is only a rough measure of the saddle's energy from the gas. No precursor was checked.", "In 97 random steps of this kind, searched with one potential, a second search with twice the tries found a path more than 0.1 eV lower, or one with no barrier, in 16, where barriers averaged 0.9 eV. Three slower ones hadn't ended, and neither search can find a mechanism that wasn't among its routes.", "On our structures, mostly of non-metals, VASP's single points repeated 133 of r²SCAN+rVV10's barriers to 0.008 eV on average (1% of their mean size), and 159 reaction energies to 0.012 eV (1%). A finer k-mesh moved such values by under 0.01 eV on average (under 1%), and by 0.17 eV at most.", "Energies are electronic ones, extrapolated to no smearing, with no zero-point, thermal or entropy terms and no spin–orbit coupling. They hold for this slab and coverage, and the slab's size wasn't varied for this case."], "doubts": ["Some of these results are doubtful; see the notes after them."], "reacting_bonds": {"site_and_mechanism": "with the molecule's Mo brought to an O atom bonded to two Ti, and its Cl to a Ti atom bonded to five O, across the bond between those", "bonds_to_form": ["Mo145–O139", "Cl149–Ti133"], "bonds_to_break": ["Mo145–Cl149"], "bonds_free_to_break_or_stay": ["O139–Ti133"]}, "outcome": "One saddle was found on the path.", "values": [{"quantity": "barrier"}, {"quantity": "saddle's energy from the gas", "definition": "The energy of the saddle less that of the reactants apart. It's negative where the saddle lies below the gas's level.", "eV": {"r²SCAN+rVV10": -1.25, "HSE06-D3(BJ)": -1.4, "rev-vdW-DF2": -0.92, "RPBE": 0.38, "ωB97M-V": -1.17}, "agreement": "The slab's 4 methods with dispersion agree on the sign, and span 0.48 eV, or 38% of r²SCAN+rVV10's value. RPBE, without dispersion, has the opposite sign to r²SCAN+rVV10.", "zero_point_term_to_add_eV": {"r²SCAN+rVV10": 0.01}}, {"quantity": "reverse barrier"}, {"quantity": "largest rise"}, {"quantity": "adsorption energy"}, {"quantity": "reaction energy", "definition": "The energy of the path's end less that of the reactants apart. It's negative where the step releases energy. The product is the minimum in which this path ends, and may not be the lowest.", "eV": {"r²SCAN+rVV10": -1.78, "HSE06-D3(BJ)": -1.96, "rev-vdW-DF2": -1.4, "RPBE": -0.05, "ωB97M-V": -1.73}, "agreement": "The slab's 4 methods with dispersion agree on the sign, and span 0.56 eV, or 31% of r²SCAN+rVV10's value. RPBE, without dispersion, has the same sign as r²SCAN+rVV10.", "zero_point_term_to_add_eV": {"r²SCAN+rVV10": 0.03}}], "notes": ["A separate search over sites and conformers found no product of this equation alone that lies more than 0.05 eV below this path's."], "states": {"about": "All of these are r²SCAN+rVV10's, unless a key names another method. An atom's number is its place in the cell, and a bonded neighbour is any atom within about 1.3 times the sum of the covalent radii, which at a saddle can be a mere contact. Energies count from the surface before the step, with any arriving gas far away. An imaginary wavenumber is from DFT's curvature along a direction that the optimiser's model gave, so its size is a lower limit. A slab's gap and edges are those of the whole thin slab at its k-points, surface states and underside included, so they aren't the material's own. Where a molecule has no bound empty level, its LUMO is a state of its box. The dipole is the whole cell's, and is positive where its positive end is on top.", "in_order": [{"state": "the surface before the step", "is": "a minimum", "lengths_Å": {"O139–Ti133": 1.82}, "bonded_neighbours_Å": {"Ti133": "O109 1.77, O139 1.82, O127 1.97, O128 1.97, O123 2.03", "O139": "Ti133 1.82, Ti115 1.83"}, "bader_charges_e": {"Ti133": 2.29, "O139": -1.04}, "gap_eV": {"r²SCAN+rVV10": 2.89, "HSE06-D3(BJ)": 4.03}, "band_edges_from_the_vacuum_eV": {"r²SCAN+rVV10": {"highest_filled": -7.85, "lowest_empty": -4.96}, "HSE06-D3(BJ)": {"highest_filled": -8.58, "lowest_empty": -4.55}}, "dipole_e_Å": 0.0}, {"state": "the arriving gas", "is": "a molecule of MoO₂Cl₂", "lengths_Å": {"Mo145–Cl149": 2.25}, "bonded_neighbours_Å": {"Mo145": "O146 1.68, O147 1.68, Cl149 2.25, Cl148 2.25", "Cl149": "Mo145 2.25"}, "bader_charges_e": {"Mo145": 2.46, "Cl149": -0.48}, "homo_lumo_gap_eV": {"r²SCAN+rVV10": 4.18, "HSE06-D3(BJ)": 5.28}}, {"state": "the adsorbed complex", "is": "a minimum off the path, the lowest that was found with the gas whole and none of the step's bonds parted, which may lie at another site", "energy_eV": -1.46, "lengths_Å": {"Mo145–Cl149": 2.48, "Mo145–O139": 1.93, "O147–Ti133": 2.03}, "bonded_neighbours_Å": {"Ti133": "O109 1.88, O123 1.93, O127 1.95, O128 1.97, O147 2.03, O139 2.06", "O139": "Ti115 1.93, Ti133 2.06, Mo145 1.93", "Mo145": "O146 1.66, O147 1.79, O139 1.93, Cl148 2.26, Cl149 2.48", "O147": "Mo145 1.79, Ti133 2.03", "Cl149": "Mo145 2.48, Ti135 2.78"}, "bader_charges_e": {"Ti133": 2.35, "O139": -1.17, "Mo145": 2.6, "O147": -0.94, "Cl149": -0.6, "sum over the atoms from the gas": -0.11}, "gap_eV": {"r²SCAN+rVV10": 2.71, "HSE06-D3(BJ)": 3.67}, "dipole_e_Å": -0.3, "other_bonds_since_the_reactants": "Ti133–O147 and Ti135–Cl149 formed"}, {"state": "the path's start", "is": "a minimum", "energy_eV": -1.43, "lengths_Å": {"Mo145–O139": 2.02, "Cl149–Ti133": 2.49, "Mo145–Cl149": 2.49, "O139–Ti133": 2.02}, "other_bonds_since_the_reactants": "Ti135–Cl148 formed"}, {"state": "the saddle", "is": "a saddle", "energy_eV": -1.25, "lengths_Å": {"Mo145–O139": 2.01, "Cl149–Ti133": 2.61, "Mo145–Cl149": 2.56, "O139–Ti133": 1.99}, "angles_deg": {"Cl149–Mo145–O139": 69, "Ti133–O139–Mo145": 132, "Mo145–Cl149–Ti133": 90, "O139–Ti133–Cl149": 69}, "imaginary_wavenumber_per_cm": 45, "bonded_neighbours_Å": {"Ti133": "O109 1.83, O127 1.95, O128 1.96, O123 1.97, O139 1.99, Cl149 2.61", "O139": "Ti115 1.91, Ti133 1.99, Mo145 2.01", "Mo145": "O147 1.68, O146 1.72, O139 2.01, Cl148 2.27, Cl149 2.56", "Cl149": "Mo145 2.56, Ti133 2.61"}, "bader_charges_e": {"Ti133": 2.33, "O139": -1.19, "Mo145": 2.57, "Cl149": -0.57, "sum over the atoms from the gas": -0.09}, "gap_eV": {"r²SCAN+rVV10": 2.87, "HSE06-D3(BJ)": 4.01}, "dipole_e_Å": -0.33, "other_bonds_since_the_reactants": "Ti138–O146 formed"}, {"state": "the path's end", "is": "a minimum", "energy_eV": -1.78, "lengths_Å": {"Mo145–O139": 1.82, "Cl149–Ti133": 2.25, "Mo145–Cl149": 3.84, "O139–Ti133": 2.24}, "bonded_neighbours_Å": {"Ti133": "O123 1.88, O127 1.94, O128 1.97, O109 1.99, O139 2.24, Cl149 2.25", "O139": "Mo145 1.82, Ti115 2.08, Ti133 2.24", "Mo145": "O147 1.67, O146 1.75, O139 1.82, Cl148 2.30", "Cl149": "Ti133 2.25"}, "bader_charges_e": {"Ti133": 2.31, "O139": -1.11, "Mo145": 2.61, "Cl149": -0.54, "sum over the atoms from the gas": -0.11}, "gap_eV": {"r²SCAN+rVV10": 2.49, "HSE06-D3(BJ)": 3.49}, "dipole_e_Å": -0.34, "other_bonds_since_the_reactants": "Ti135–Cl148 and Ti138–O146 formed"}]}, "structures": {"about": "Positions in Å of the reacting groups and the atoms that hold them, with the vacuum along +z. The slab is periodic in its plane, so two bonded atoms may be printed a cell apart. The minima and saddles are r²SCAN+rVV10's.", "the path's start": "O109 1.85 2.03 16.52; Ti115 1.91 3.90 17.29; O123 1.89 -0.85 17.39; O127 -0.03 0.58 18.07; O128 3.80 0.57 18.08; Ti133 1.88 0.97 18.02; Ti135 3.79 6.18 18.04; Ti138 -0.01 6.19 17.93; O139 2.08 2.78 18.88; Mo145 2.77 2.77 20.77; O146 1.74 3.09 22.05; O147 4.18 2.08 21.39; Cl148 3.59 4.99 20.46; Cl149 1.84 0.47 20.46", "the saddle": "O109 1.91 2.04 16.48; Ti115 1.89 3.99 17.17; O123 1.88 -0.82 17.45; O127 -0.03 0.61 18.08; O128 3.77 0.61 18.16; Ti133 1.87 1.06 18.02; Ti135 3.81 6.21 17.99; Ti138 -0.01 6.17 18.10; O139 1.81 2.91 18.75; Mo145 1.42 3.61 20.59; O146 0.30 4.78 20.00; O147 0.90 3.35 22.16; Cl148 3.39 4.73 20.80; Cl149 1.61 1.06 20.62", "the path's end": "O109 1.89 2.13 16.60; Ti115 1.88 3.95 17.13; O123 1.88 -0.80 17.41; O127 -0.05 0.62 18.07; O128 3.82 0.63 18.05; Ti133 1.87 0.92 18.18; Ti135 3.79 6.23 18.02; Ti138 -0.03 6.21 18.15; O139 1.76 3.01 18.98; Mo145 1.55 4.23 20.31; O146 0.14 5.23 20.04; O147 1.24 3.39 21.72; Cl148 3.53 5.30 20.73; Cl149 1.91 0.41 20.37"}, "notes_on_the_results": {"doubts": ["Off the path, the search met a minimum at -1.69 eV in r²SCAN+rVV10, in which bonds have already changed (Mo145–Cl148 parted). So there may be an easier way, and no value counts from it."]}, "run_times": ["search for the step's paths with the learned potential PET-MAD and D3(BJ) (149 atoms): 9,661 s on 16 vCPUs (AMD EPYC).", "first guesses at the step's saddles with the learned potential PET-MAD and D3(BJ) (149 atoms): 714 s on 16 vCPUs (AMD EPYC).", "searches for saddles and their ends with a learned potential, and not DFT, 3 runs (149 atoms): 24 to 111 s each on one shared H100.", "turning groups about their bonds, with no energies: 2 s on 4 vCPUs (AMD EPYC).", "relaxations with a learned potential, and not DFT, 2 runs (149 atoms): 25 to 47 s each on one shared H100.", "checks of the proposed structures with the learned potential PET-MAD and D3(BJ), 2 runs (149 atoms): 49 to 1,332 s each on 8 vCPUs (AMD EPYC).", "r²SCAN+rVV10 relaxation in our DFT code, with the learned potential PET-MAD choosing the steps, 9 runs (144 to 149 atoms): 38 to 102 s each on 16 vCPUs (AMD EPYC).", "r²SCAN+rVV10 single point in our DFT code, with a search for lower electronic states, 12 runs (144 to 149 atoms): 80 to 253 s each on 16 vCPUs (AMD EPYC, Intel Xeon).", "r²SCAN+rVV10 relaxation of a molecule in our DFT code, with the learned potential PET-MAD choosing the steps (5 atoms): 17 s on 8 vCPUs (AMD EPYC).", "r²SCAN+rVV10 single point of a molecule in our DFT code, with a search for lower electronic states (5 atoms): 25 s on 8 vCPUs (AMD EPYC).", "r²SCAN+rVV10 search for saddles and their ends in our DFT code, with the learned potential PET-MAD choosing the steps (149 atoms): 1,922 s on 16 vCPUs (AMD EPYC).", "search for the lowest product with the learned potential PET-MAD and D3(BJ) (149 atoms): 685 s on 16 vCPUs (AMD EPYC).", "rev-vdW-DF2 single point of a molecule in our DFT code, with a search for lower electronic states (5 atoms): 18 s on 8 vCPUs (AMD EPYC).", "RPBE single point of a molecule in our DFT code, with a search for lower electronic states (5 atoms): 9 s on 8 vCPUs (AMD EPYC).", "HSE06-D3(BJ) single point of a molecule in our DFT code, with a search for lower electronic states (5 atoms): 19 s on 8 vCPUs (AMD EPYC).", "ωB97M-V single point of a molecule in our DFT code, with a search for lower electronic states (5 atoms): 39 s on 8 vCPUs (AMD EPYC).", "rev-vdW-DF2 single point in our DFT code, with a search for lower electronic states (144 atoms): 51 s on 16 vCPUs (AMD EPYC).", "RPBE single point in our DFT code, with a search for lower electronic states (144 atoms): 31 s on 16 vCPUs (AMD EPYC).", "HSE06-D3(BJ) single point in our DFT code, with a search for lower electronic states (144 atoms): 22 s on one H200.", "ωB97M-V single point in our DFT code, with a search for lower electronic states (144 atoms): 31 s on one H200.", "rev-vdW-DF2 single points on 3 structures in our DFT code, with a search for lower electronic states (149 atoms): 199 s on 16 vCPUs (AMD EPYC).", "RPBE single points on 3 structures in our DFT code, with a search for lower electronic states (149 atoms): 159 s on 16 vCPUs (Intel Xeon).", "HSE06-D3(BJ) single points on 3 structures in our DFT code, with a search for lower electronic states (149 atoms): 72 s on one H100.", "ωB97M-V single points on 3 structures in our DFT code, with a search for lower electronic states (149 atoms): 146 s on one H100.", "r²SCAN+rVV10 force constants by finite differences in our DFT code, 4 runs (144 to 149 atoms): 288 to 1,036 s each on 16 vCPUs (AMD EPYC).", "r²SCAN+rVV10 force constants by finite differences in our DFT code (5 atoms): 70 s on 8 vCPUs (AMD EPYC)."]}